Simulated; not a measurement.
{"formula": "FePS", "space_group": "P2/m", "property": "optical response and colour of a metal", "method": {"name": "r²SCAN", "program": "dft", "known_error": "In our tests on 21 metals, its reflectance near 633 nm missed the measured one by 4 percentage points in the median, but by 19 to 28 in copper, TiN and AuAl₂, and in an earlier test by 38 in VN."}, "notes": ["The spectrum is that of independent particles, without local fields or spin–orbit coupling. The free electrons' damping isn't calculated, but taken as 0.1 eV. The transitions between bands are smeared by 0.1 eV, and their lifetimes, which would smooth peaks and dips, are left out.", "A reflectance is a flat surface's at normal incidence, and the colour is that of its mirror reflection in daylight. They and ε are means over polarisations. The film is free-standing and has that mean ε, and the sunlight is AM1.5G. The sphere is far smaller than the wavelength, and a value for a range is a mean over photon energy.", "These are the figures of the magnetic order that is given, and can change much with that order. The plasma energy and colour can be far off if the moments are false.", "The remaining notes are on the crystal's structure and ground state.", "r²SCAN can give a metal moments that are too large, or that the real one lacks, and can choose the wrong order."], "caution": "Some of these results are doubtful; see the notes after them.", "structure": {"cell": {"a": 4.682, "b": 3.104, "c": 5.534, "beta": 91.26}, "sites": [["Fe", "1a", 0, 0, 0], ["Fe", "1h", 0.5, 0.5, 0.5], ["P", "2m", 0.1813, 0, 0.6271], ["S", "2n", 0.3064, 0.5, 0.1328]], "relaxed_in": "r²SCAN", "starting_structure": "a calculated one from the Open Quantum Materials Database"}, "values": {"unscreened_plasma_energy_of_free_electrons_eV": null, "polarisation_of_plasmon_and_onset": "none, as they are those of the mean ε", "lowest_plasmon_eV": null, "interband_onset_eV": null, "reflectance_percent": {"450 nm": 50, "550 nm": 46, "633 nm": 45, "650 nm": 45}, "permittivity_at_633_nm": {"ε1": 19, "ε2": 13}, "interband_ε2": {"0.5 eV": 16, "0.75 eV": 7.4, "1 eV": 6.2, "1.25 eV": 8.6, "1.5 eV": 11, "2 eV": 14, "3 eV": 25, "5 eV": 12}, "colour_CIELAB": {"L*": 74, "a*": 1, "b*": -3, "C*": 3}, "sunlight_absorbed_by_an_opaque_piece_percent": 54, "daylight_through_a_10_nm_film_percent": 24, "width_of_hyperbolic_range_eV": 0.0, "absorption_of_a_small_sphere_in_water_um2_per_um3": {"400 to 700 nm": 6.3, "700 to 1350 nm": 2.0}, "mean_interband_ε2_from_800_to_2500_nm": 9.2}, "ground_state": {"method": "r²SCAN", "program": "dft", "energy_above_hull_meV_per_atom": 86, "magnetic_order": "ferrimagnetic", "kind_of_order_is_decided_in_this_method": false}, "notes_on_the_results": {"notes": ["In this method it is a semimetal, whose few free carriers depend on how the Fermi level is smeared. Their plasma energy comes out about 0.9 eV (1.1 at 41° from a, 1.1 along b and 0.5 at 40° from c), which is too rough to count as a value, and the plasmon gets none either.", "Up to 8 eV, the mean ε₂ of the transitions between bands has a local peak of 25 at 3.0 eV. It is already over 1 at 0.3 eV, the lowest energy that is looked at, so no onset is given.", "At 633 nm, depending on the polarisation, the reflectance runs from 43 to 47%, a contrast of 4 points.", "The absorption of a small sphere of it in water has no strong, clear peak between 0.5 and 5 eV, but rises to 41 μm² per μm³ by 5 eV. The sphere's plasmon needs ε₁ near −3.5 and a small ε₂.", "From 3.94 eV to 6.06 eV, ε₁ is negative for one polarisation and positive for another, and that is the widest of several such stretches. But to count as hyperbolic it has to be larger in size than ε₂ in both, and no such range is 0.05 eV wide. Within that stretch it comes nearest at 5.11 eV, where ε is −4.4 + 13i at 37° from c and 3.8 + 11i at 38° from a.", "The remaining notes are on the crystal's structure and ground state.", "The crystal lies 86 meV per atom above another structure of this formula, one from our own calculations in space group P2_1/c.", "Another structure of this formula, one from the Materials Project in space group P2_1/c, lies 49 meV per atom below the crystal."]}, "run_times": {"this_property": ["r²SCAN single point with independent-particle optics (6 atoms, 1,152 k-points, 576-point k-mesh for the optics, 64 bands, k·p interpolation between the k-points, spin-polarised): 34 s on 16 vCPUs (Intel Xeon)."]}}